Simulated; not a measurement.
{"formula": "Ba4SbAsO", "space_group": "I4mm", "property": "Pockels effect", "method": {"name": "r²SCAN perturbation theory for χ⁽²⁾, the Raman tensors and the Born charges, and r²SCAN+rVV10 finite displacements for the vibrations at Γ, in a clamped cell at 0 K and at low optical frequency", "program": "The DFT code, with our own scripts for combining those by Veithen, Gonze and Ghosez's formula", "known_error": "In our tests on three crystals whose gaps in r²SCAN are under 1.5 eV, CdSe's r was 0.9 times the measured one, GaAs's 1.4 times, and CuCl's had the wrong sign."}, "notes": ["r is in Voigt's notation, with x, y and z along a, b and c. Symmetry gives the entries that aren't listed, and all change sign in the inverted crystal.", "Each largest value is over all polarisations of the light and directions of the field. The field's sense, which isn't given, is the one that makes r positive, and its parts' signs follow that.", "A field E changes the refractive index n by −n³rE/2.", "The values leave out spin–orbit coupling.", "The remaining notes are on the crystal's structure and ground state.", "Without spin–orbit coupling, a narrow gap in r²SCAN+rVV10 of a compound of Sb, Te, Hg or Tl can be too wide as well as too narrow.", "With spin–orbit coupling a gap in r²SCAN+rVV10 is usually too narrow, so it needn't be nearer the real one than the gap without."], "values": {"largest_r_pm_per_V": 5.52, "largest_n3r_pm_per_V": 114, "largest_n3r_over_the_permittivity_along_the_field_pm_per_V": 6.93, "of_the_largest_r": {"light_polarised": "along c", "field": "along c", "electrons_part_pm_per_V": 2.68, "ions_part_pm_per_V": 2.84, "clamped_permittivity_along_the_field": 16.5, "vibrations_that_give_most": [{"frequency_cm-1": 258, "part_pm_per_V": 1.1, "kinetic_energy": "93% on O"}, {"frequency_cm-1": 106, "part_pm_per_V": 1.02, "kinetic_energy": "70% on Sb and 25% on Ba"}, {"frequency_cm-1": 139, "part_pm_per_V": 0.34, "kinetic_energy": "68% on As and 26% on Ba"}]}, "r_pm_per_V": {"r33": -5.52, "r51": 4.38, "r13": 3.09}, "electrons_parts_pm_per_V": {"r33": -2.68, "r51": 1.17, "r13": 1.13}, "ions_parts_pm_per_V": {"r33": -2.84, "r51": 3.22, "r13": 1.97}, "refractive_indices_for_light_polarised": {"across c": 2.794, "along c": 2.744}}, "structure": {"cell": {"a": 5.152, "c": 18.189}, "sites": [["Ba", "2a", 0, 0, 0], ["Ba", "2a", 0, 0, 0.3555], ["Ba", "4b", 0, 0.5, 0.163], ["Sb", "2a", 0, 0, 0.8051], ["As", "2a", 0, 0, 0.5342], ["O", "2a", 0, 0, 0.1422]], "relaxed_in": "r²SCAN+rVV10", "starting_structure": "a calculated one from the Open Quantum Materials Database"}, "ground_state": {"method": "r²SCAN+rVV10", "program": "dft", "energy_above_hull_meV_per_atom": 0, "magnetic_order": "none"}, "notes_on_the_results": {"notes": ["The electrons' response keeps r²SCAN's own gap, which is about 1.0 eV on its k-mesh, though a mesh can miss the band edges. The cell is clamped, as above its acoustic resonances, so the part that a piezoelectric strain adds is left out.", "The product n³r is largest for about the same light and field as r.", "The ratio of n³r to the clamped permittivity along the field is largest for about the same light and field as r."]}, "run_times": {"this_property": ["r²SCAN DFPT Raman tensors and χ⁽²⁾ with their ground state (7 atoms, 5×5×5 k-mesh, 11×11×11 k-mesh for the density and further k-points of its own for the field's response): 6.7 min on 16 vCPUs (AMD EPYC).", "r²SCAN+rVV10 finite-difference Γ-point phonons with their ground state (7 atoms, 100 k-points): 48 s on 16 vCPUs (AMD EPYC).", "r²SCAN DFPT permittivity and Born charges with their ground state (7 atoms, 100 k-points, 600-point k-mesh for the density and further k-points of its own for the field's response): 65 s on 16 vCPUs (AMD EPYC).", "Together these used 2.3 vCPU-hours."]}}